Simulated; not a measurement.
{"formula": "La3RuPd", "space_group": "P-1", "property": "plasma frequency and Fermi velocity", "method": {"name": "r²SCAN", "program": "The DFT code and BoltzTraP2 26.3.1", "known_error": "In our tests on 28 metals, its plasma frequencies missed the measured ones by 13% in the median and were mostly too high, most of all in the magnets Fe and FeSn, at 1.7 and 2.6 times the measured."}, "notes": ["BoltzTraP2 interpolated the bands from 2927 irreducible k-points. The sums over the Fermi surface are at 300 K, without spin–orbit coupling. The plasma frequency is Drude's, unscreened. All electrons are taken to have one mean free path λ, which isn't calculated. Correlations that make electrons heavier are left out."], "values": {"plasma_frequency_eV": 2.41, "rms_fermi_velocity_1e5_m_per_s": 2.89, "resistivity_times_mean_free_path_1e-16_ohm_m2": 25.9, "lowest_plasma_frequency_eV": 2.2, "highest_plasma_frequency_eV": 2.6, "resistivity_times_mean_free_path_along_best_axis_1e-16_ohm_m2": 22.5, "resistivity_times_mean_free_path_along_worst_axis_1e-16_ohm_m2": 30.6}, "structure": {"cell": {"a": 6.549, "b": 6.516, "c": 7.657, "alpha": 78.21, "beta": 89.5, "gamma": 63.93}, "sites": [["La", "2i", 0.071, 0.1529, 0.1544], ["La", "2i", 0.262, 0.1918, 0.6657], ["La", "2i", 0.4226, 0.4888, 0.23], ["Ru", "2i", 0.3821, 0.8819, 0.9621], ["Pd", "2i", 0.1781, 0.7744, 0.5003]], "relaxed_in": "r²SCAN", "starting_structure": "a calculated one from the Alexandria database"}, "ground_state": {"method": "r²SCAN", "program": "dft", "energy_above_hull_meV_per_atom": 52, "magnetic_order": "none"}, "notes_on_the_results": {"notes": ["The plasma frequency is 2.60 eV at 8° from [11−1], 2.41 at 21° from [1−11] and 2.20 at 12° from [011], with a root mean square of 2.41. On their own k-mesh, these sums have 0.76 states per eV and atom at the Fermi level.", "The resistivity times λ is 22.5 × 10⁻¹⁶ Ω m² at 11° from [11−1], 25.9 at 13° from [1−11] and 30.6 at 13° from [011], with a harmonic mean of 25.9."]}, "run_times": {"this_property": ["r²SCAN single point with band energies, 9 runs (10 atoms, 180 k-points): from 25 s (bands at 127 k-points) to 1.9 min (bands at 975 k-points) on 16 vCPUs, summing to 8.3 min.", "BoltzTraP2, band interpolation and Boltzmann transport, 4 runs (10 atoms, 7 bands): from 4 s (127 irreducible k-points) to 60 s (2,927 irreducible k-points) on 4 vCPUs (AMD EPYC), summing to 76 s.", "Together these used 2.3 vCPU-hours."]}}